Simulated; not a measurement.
{"material": "CrSi on AlGaN₂(000-1)", "family": "contacts to nitride semiconductors", "design": {"semiconductor": "AlGaN2", "face": "(000-1)", "contact": "CrSi"}, "method": "Our DFT code. The contact is strained by up to 7% to fit the semiconductor's face, in up to eight orientations. For each, the learned potential PET-MAD searches where the two crystals end and how their outer atoms lie. Cells are ranked by its interface energy plus its energy for straining 1 nm of the contact. The lowest four, of those within 0.4 J/m² of the lowest, are relaxed in r²SCAN with PAW at 480 eV. Each alternates semiconductor and contact, with no vacuum and two interfaces, which are searched separately. Unless the face is polar, its barrier is the mean of the two. The electrostatic potential in the semiconductor's middle places the bulk's HSE06 band edges against r²SCAN's Fermi level, and the result is the mean over the cells. A cell's k-mesh is shifted to leave out the zone's centre and its other high-symmetry points, so that r²SCAN's narrow gap holds the Fermi level back less. VASP supplied the edges' small steps from the k-mesh to the true extrema, and the valence edge's rise by spin–orbit coupling.", "check_against_measurements": {"summary": "This method failed its comparison with measurements on such contacts. Against published electron barriers of 13 contacts on GaN and AlN, it was 1.16 eV off (root mean square), though studies of n-type and p-type layers differ by more than that among themselves. Within one study, the difference between two contacts was 1.00 eV off, which is worse than the 0.42 eV of predicting none. AlGaN₂, BN, most compounds and interface energies are unchecked. That comparison came before the search was made to favour stoichiometric faces, and a rerun of most of its cases was still worse than predicting none. The calculated gaps of GaN and AlN are 3.15 and 5.61 eV, against a measured 3.43 (Liu et al., MRS Proceedings) and 6.02 (Physical Review B 82, 075208, 2010). So these values are this method's, and aren't known to be a real contact's.", "properties": {}}, "no_result": "1 of its 1 cells gave no result, as their electrons didn't reach self-consistency, their distances or energies were impossible, or their runs were lost.", "run_times": ["structure search with the learned potential PET-MAD, 2 runs (98 to 100 atoms): 509 to 622 s each on 16 vCPUs (AMD EPYC)."]}